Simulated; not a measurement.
{"formula": "ZnInGaO4", "crystal": "ordered InGaZnO4", "space_group": "R3m", "property": "how much a point defect lowers the lattice thermal conductivity", "of": {"defect": "Be on Ga's site", "site": "3a (0, 0, 0.4313)", "charge": 1, "unpaired_electrons": 0, "guest's_distance_from_that_site_in_r²SCAN_Å": 0.39, "masses_amu": {"Be": 9.0, "Ga": 69.7}, "1e20_per_cm3_as_percent_of_the_atoms": 0.12}, "series": ["Defects on Ga's site in ordered InGaZnO4, at a charge of +1, as scatterers of heat", "Be on Ga's site in ordered InGaZnO4, at each charge, as a scatterer of heat", "Be on Ga's site in different crystals, at a charge of +1, as a scatterer of heat"], "method": {"programs": "VASP 6.6.1 for the forces, phono3py 4.13 for three-phonon scattering and the Boltzmann equation, FourPhonon 1.3 for four-phonon scattering, and our own scripts for the sum over the three lowest branches, isotope scattering (by Tamura's formula), relaxations, force constants and T-matrix", "steps": ["The defect's spin and starting structure were taken from a separate search of ours in VASP, among several structures.", "It was relaxed in r²SCAN in supercells of 63 and 175 sites, and from r²SCAN's structure in HSE06 and in PBEsol in 63, each at that method's own lattice constants, in a uniform background charge. Its distances and stretching constants are given for the large supercell in r²SCAN, and for the small one in the other two.", "In each of those, force constants were calculated for the guest and its first neighbours, and for any far-moved or spin-bearing atoms and their neighbours, by moves of ±0.02 Å, with symmetry used for equivalent atoms. In r²SCAN's small supercell that was done for the nearest 17 atoms, out to about the second neighbours, and every method takes the outer ones' part from there. HSE06 and PBEsol take the change from the small supercell to the large one from r²SCAN. Further out, to about 9 Å, the change in the force constants comes from the defect's strain and the pure crystal's third-order constants.", "Each phonon's rate of scattering is the T-matrix's, which holds to all orders for one defect in an endless crystal (after Mingo and others, 2010). It's averaged over the defect's orientations, multiplied by the concentration, and added to the phonon's other rates. A rate that is given for a frequency is a weighted mean over the phonons within about 12% of it, each scaled to it as the fourth power (or within about 20% and as the square, for the pure crystal's). So near a sharp resonance it can be far from the rate at that very frequency. Mass and bonds interfere, so their separate parts don't add up to the whole. A resonance here is a frequency at which one scattering channel's phase shift rises through an odd multiple of π/2, where that channel scatters as strongly as it can. It may be sharp or very broad, and is counted only if the shift goes on by at least 0.1π before it falls back. The shifts are found with the crystal's spectrum smoothed over about 0.2% of its highest frequency, so a resonance that needs a sharper feature of that spectrum, such as a flat band's edge, isn't counted. In 200 tests on coarser grids of frequencies and wavevectors, 96% gave the same result within 3%. In the others the lowest resonance moved by up to 60%, or was found on only one grid.", "The pure crystal was relaxed in each method, at 0 K and with no thermal expansion. HSE06's was relaxed in r²SCAN with the hybrid's change in the forces and stress added, as found in a supercell of 63 atoms.", "Its harmonic force constants come from moving each atom by ±0.02 Å, in r²SCAN in a supercell of 224 atoms. HSE06's and PBEsol's are those, plus the method's own difference from r²SCAN in 63 atoms. Each supercell has one k-point, away from Γ, and a cutoff of 420 eV. The dipoles' long-range part has VASP's Born charges in PBEsol, and the electronic permittivity in r²SCAN from our DFT code. It's multiplied by 1.07 in HSE06 and 0.89 in PBEsol, as fitted to their distant force constants.", "Its third- and fourth-order constants were fitted to the forces in small, randomly shaken supercells, in r²SCAN and in PBEsol. HSE06 has no fit of its own. It takes r²SCAN's, with the third order multiplied by 0.97, the ratio of the two methods' cubic forces in one shaken supercell.", "The conductivity is the lattice's alone, with three-phonon, four-phonon and natural isotope scattering, and is a mean over directions unless one is named. Relaxation times were summed over a mesh of 4,761 wavevectors, except in the three lowest branches, which our own script summed over 6,000 distinct ones that crowd towards Γ. There the three- and four-phonon rates are interpolated, with the three-phonon ones near Γ calculated on meshes two and four times as fine. For longer waves than were calculated, both are taken to fall as the square of the frequency. What the full solution of the Boltzmann equation adds to the relaxation times' result was taken from a mesh of 729 wavevectors, and the tunnelling between branches was added."], "known_error": "This method missed our pass mark against measurements at 300 K. For 11 impurities that give few free carriers, r²SCAN's added thermal resistivity is typically off by a factor of 1.6, either way, where the mark was 1.5. The worst three are off by 2.5 to 3, and the conductivity itself typically by 22%. Of 21 pairs of their samples that differ clearly, 15 are in the right order. A twelfth impurity gave no result. No oxide is in that check. It's much worse for dopants that give free carriers. For five in Si, 3C-SiC and GaN, the measured added resistivity is typically four times r²SCAN's, and can be far more, probably because the carriers' own scattering is left out. So these values aren't those of a crystal with that many free carriers. The change in the force constants is cut off beyond the nearest atoms, in every method alike. Against r²SCAN's own forces for a frozen sound wave, on ten dopants, that put the bonds' part of the scattering off by about 10% in the middle of the acoustic band, and by a typical factor of 1.5 (2.7 at worst) at the lowest frequencies tested, either way. Against published calculations of 12 defects, r²SCAN's added resistivity is within 40% for nine. For three shallow dopants it's about two to four times smaller than theirs, which we haven't explained."}, "results": {"r²SCAN": {"mean_conductivity_at_300_K_without_free_carriers_W_per_m_K": {"pure": 24.6, "1e17 per cm³": 24.6, "1e18 per cm³": 24.5, "1e19 per cm³": 23.4, "1e20 per cm³": 18.6, "1e21 per cm³": 11.0}, "defects_per_cm3_that_lower_it_by": {"a tenth": 2.4e+19, "half": 6.6e+20}, "with_1e20_defects_per_cm3": {"fall_at_300_K_percent": 24, "added_thermal_resistivity_at_300_K_m_K_per_kW": 13, "conductivity_at_300_K_with_part_of_the_scattering_W_per_m_K": {"the change of mass alone": 23.9, "the change of the bonds alone": 18.5}, "other_conductivities_W_per_m_K": {"across c, at 300 K": {"pure": 27.8, "with_defects": 20.5}, "along c, at 300 K": {"pure": 18.2, "with_defects": 15.0}, "at 200 K": {"pure": 43.5, "with_defects": 29.5}, "at 400 K": {"pure": 17.2, "with_defects": 13.9}, "at 600 K": {"pure": 10.6, "with_defects": 9.13}, "with boundaries that limit free paths to 20 nm, at 300 K": {"pure": 5.76, "with_defects": 4.64}, "with boundaries that limit free paths to 100 nm, at 300 K": {"pure": 10.4, "with_defects": 7.44}, "with boundaries that limit free paths to 1000 nm, at 300 K": {"pure": 17.0, "with_defects": 11.8}}, "below_which_half_of_the_heat_is_carried_by_relaxation_times_at_300_K": {"frequency_THz": {"pure": 1.7}, "free_path_nm": {"pure": 180}}, "mean_scattering_rates_of_phonons_at_300_K_per_ns": {"0.5 THz": {"by_the_defects": 0.029, "by_their_mass_alone": 0.0044, "by_their_bonds_alone": 0.025, "in_the_pure_crystal": 1.8}, "1 THz": {"by_the_defects": 0.46, "by_their_mass_alone": 0.068, "by_their_bonds_alone": 0.44, "in_the_pure_crystal": 8.0}, "1.5 THz": {"by_the_defects": 3.3, "by_their_mass_alone": 0.36, "by_their_bonds_alone": 3.5, "in_the_pure_crystal": 21}, "2 THz": {"by_the_defects": 54, "by_their_mass_alone": 0.86, "by_their_bonds_alone": 60, "in_the_pure_crystal": 37}, "3 THz": {"by_the_defects": 86, "by_their_mass_alone": 1.4, "by_their_bonds_alone": 88, "in_the_pure_crystal": 130}, "4 THz": {"by_the_defects": 75, "by_their_mass_alone": 3.7, "by_their_bonds_alone": 77, "in_the_pure_crystal": 170}}}, "lowest_resonance": {"frequency_THz": 2.2}, "the_guest's_neighbours": [{"to": "1 O", "distance_Å": 1.62, "stretching_constant_eV_per_Å2": 6.0}, {"to": "1 O", "distance_Å": 1.67, "stretching_constant_eV_per_Å2": 5.3}, {"to": "2 O", "distance_Å": 1.71, "stretching_constant_eV_per_Å2": 1.9}, {"to": "1 O", "distance_Å": 2.46, "stretching_constant_eV_per_Å2": 0.6}], "Ga's_neighbours_in_the_pure_crystal": [{"to": "3 O", "distance_Å": 1.92, "stretching_constant_eV_per_Å2": 7.7}, {"to": "1 O", "distance_Å": 1.95, "stretching_constant_eV_per_Å2": 5.6}, {"to": "1 O", "distance_Å": 1.97, "stretching_constant_eV_per_Å2": 5.3}], "principal_stiffnesses_against_moving_that_atom_alone_eV_per_Å2": {"Be": [9.6, 12.7, 15.4], "Ga in the pure crystal": [17.6, 20.7, 20.7]}}, "HSE06": {"mean_conductivity_at_300_K_without_free_carriers_W_per_m_K": {"pure": 25.5, "1e17 per cm³": 25.5, "1e18 per cm³": 25.3, "1e19 per cm³": 24.3, "1e20 per cm³": 19.3, "1e21 per cm³": 11.4}, "defects_per_cm3_that_lower_it_by": {"a tenth": 2.5e+19, "half": 6.7e+20}, "with_1e20_defects_per_cm3": {"fall_at_300_K_percent": 24, "added_thermal_resistivity_at_300_K_m_K_per_kW": 12, "conductivity_at_300_K_with_part_of_the_scattering_W_per_m_K": {"the change of mass alone": 24.7, "the change of the bonds alone": 19.2}, "other_conductivities_W_per_m_K": {"across c, at 300 K": {"pure": 28.7, "with_defects": 21.2}, "along c, at 300 K": {"pure": 19.1, "with_defects": 15.6}, "at 200 K": {"pure": 44.8, "with_defects": 30.4}, "at 400 K": {"pure": 17.8, "with_defects": 14.3}, "at 600 K": {"pure": 11.0, "with_defects": 9.48}, "with boundaries that limit free paths to 20 nm, at 300 K": {"pure": 5.88, "with_defects": 4.75}, "with boundaries that limit free paths to 100 nm, at 300 K": {"pure": 10.7, "with_defects": 7.66}, "with boundaries that limit free paths to 1000 nm, at 300 K": {"pure": 17.4, "with_defects": 12.1}}, "below_which_half_of_the_heat_is_carried_by_relaxation_times_at_300_K": {"frequency_THz": {"pure": 1.7}, "free_path_nm": {"pure": 180}}, "mean_scattering_rates_of_phonons_at_300_K_per_ns": {"0.5 THz": {"by_the_defects": 0.03, "by_their_mass_alone": 0.0041, "by_their_bonds_alone": 0.026, "in_the_pure_crystal": 1.7}, "1 THz": {"by_the_defects": 0.48, "by_their_mass_alone": 0.063, "by_their_bonds_alone": 0.47, "in_the_pure_crystal": 8.2}, "1.5 THz": {"by_the_defects": 3.3, "by_their_mass_alone": 0.34, "by_their_bonds_alone": 3.6, "in_the_pure_crystal": 20}, "2 THz": {"by_the_defects": 42, "by_their_mass_alone": 0.8, "by_their_bonds_alone": 47, "in_the_pure_crystal": 35}, "3 THz": {"by_the_defects": 71, "by_their_mass_alone": 1.1, "by_their_bonds_alone": 72, "in_the_pure_crystal": 120}, "4 THz": {"by_the_defects": 76, "by_their_mass_alone": 3.6, "by_their_bonds_alone": 80, "in_the_pure_crystal": 170}}}, "lowest_resonance": {"frequency_THz": 2.2}, "the_guest's_neighbours": [{"to": "1 O", "distance_Å": 1.62, "stretching_constant_eV_per_Å2": 6.3}, {"to": "1 O", "distance_Å": 1.66, "stretching_constant_eV_per_Å2": 5.9}, {"to": "2 O", "distance_Å": 1.71, "stretching_constant_eV_per_Å2": 1.9}, {"to": "1 O", "distance_Å": 2.43, "stretching_constant_eV_per_Å2": 0.5}], "Ga's_neighbours_in_the_pure_crystal": [{"to": "3 O", "distance_Å": 1.91, "stretching_constant_eV_per_Å2": 7.0}, {"to": "2 O", "distance_Å": 1.96, "stretching_constant_eV_per_Å2": 4.8}], "principal_stiffnesses_against_moving_that_atom_alone_eV_per_Å2": {"Be": [10.0, 13.5, 16.1], "Ga in the pure crystal": [17.0, 20.2, 20.2]}}, "PBEsol": {"mean_conductivity_at_300_K_without_free_carriers_W_per_m_K": {"pure": 23.3, "1e17 per cm³": 23.3, "1e18 per cm³": 23.2, "1e19 per cm³": 22.3, "1e20 per cm³": 17.9, "1e21 per cm³": 10.6}, "defects_per_cm3_that_lower_it_by": {"a tenth": 2.7e+19, "half": 7.1e+20}, "with_1e20_defects_per_cm3": {"fall_at_300_K_percent": 23, "added_thermal_resistivity_at_300_K_m_K_per_kW": 13, "conductivity_at_300_K_with_part_of_the_scattering_W_per_m_K": {"the change of mass alone": 22.6, "the change of the bonds alone": 17.8}, "other_conductivities_W_per_m_K": {"across c, at 300 K": {"pure": 26.2, "with_defects": 19.7}, "along c, at 300 K": {"pure": 17.5, "with_defects": 14.4}, "at 200 K": {"pure": 41.0, "with_defects": 28.4}, "at 400 K": {"pure": 16.3, "with_defects": 13.3}, "at 600 K": {"pure": 10.2, "with_defects": 8.84}, "with boundaries that limit free paths to 20 nm, at 300 K": {"pure": 5.48, "with_defects": 4.45}, "with boundaries that limit free paths to 100 nm, at 300 K": {"pure": 9.81, "with_defects": 7.16}, "with boundaries that limit free paths to 1000 nm, at 300 K": {"pure": 16.0, "with_defects": 11.4}}, "below_which_half_of_the_heat_is_carried_by_relaxation_times_at_300_K": {"frequency_THz": {"pure": 1.6}, "free_path_nm": {"pure": 190}}, "mean_scattering_rates_of_phonons_at_300_K_per_ns": {"0.5 THz": {"by_the_defects": 0.033, "by_their_mass_alone": 0.0048, "by_their_bonds_alone": 0.029, "in_the_pure_crystal": 1.9}, "1 THz": {"by_the_defects": 0.51, "by_their_mass_alone": 0.074, "by_their_bonds_alone": 0.5, "in_the_pure_crystal": 8.4}, "1.5 THz": {"by_the_defects": 3.8, "by_their_mass_alone": 0.39, "by_their_bonds_alone": 4.0, "in_the_pure_crystal": 22}, "2 THz": {"by_the_defects": 67, "by_their_mass_alone": 0.9, "by_their_bonds_alone": 74, "in_the_pure_crystal": 40}, "3 THz": {"by_the_defects": 92, "by_their_mass_alone": 1.8, "by_their_bonds_alone": 94, "in_the_pure_crystal": 120}, "4 THz": {"by_the_defects": 67, "by_their_mass_alone": 5.4, "by_their_bonds_alone": 69, "in_the_pure_crystal": 190}}}, "lowest_resonance": {"frequency_THz": 2.1}, "the_guest's_neighbours": [{"to": "1 O", "distance_Å": 1.63, "stretching_constant_eV_per_Å2": 6.2}, {"to": "1 O", "distance_Å": 1.66, "stretching_constant_eV_per_Å2": 6.1}, {"to": "2 O", "distance_Å": 1.7, "stretching_constant_eV_per_Å2": 2.5}, {"to": "1 O", "distance_Å": 2.43, "stretching_constant_eV_per_Å2": 0.7}], "Ga's_neighbours_in_the_pure_crystal": [{"to": "3 O", "distance_Å": 1.91, "stretching_constant_eV_per_Å2": 6.9}, {"to": "1 O", "distance_Å": 1.96, "stretching_constant_eV_per_Å2": 5.1}, {"to": "1 O", "distance_Å": 1.97, "stretching_constant_eV_per_Å2": 4.8}], "principal_stiffnesses_against_moving_that_atom_alone_eV_per_Å2": {"Be": [10.1, 12.7, 15.3], "Ga in the pure crystal": [16.3, 19.0, 19.0]}}}, "agreement": "At 300 K, 1e20 of these defects per cm³ lower the mean conductivity by 24% in r²SCAN, 24% in HSE06 and 23% in PBEsol. So the methods agree closely on the added resistivity, whose largest value is 1.05 times the smallest. Beside that of the Ga that it replaces, the guest's mean stiffness is 36% lower in r²SCAN, 31% lower in HSE06 and 30% lower in PBEsol. In every method the change of the bonds alone scatters more than that of mass. The lowest resonance is at 2.2 THz in r²SCAN, 2.2 THz in HSE06 and 2.1 THz in PBEsol.", "structure": {"host": {"cell_in_Å": {"r²SCAN": {"a": 3.317, "c": 25.809}, "HSE06": {"a": 3.313, "c": 25.837}, "PBEsol": {"a": 3.317, "c": 25.791}}, "sites_in_r²SCAN": [["Zn", "3a", 0.0, 0.0, -0.0004], ["In", "3a", 0.0, 0.0, 0.2153], ["Ga", "3a", 0.0, 0.0, 0.4313], ["O", "3a", 0.0, 0.0, 0.0973], ["O", "3a", 0.0, 0.0, 0.3548], ["O", "3a", 0.0, 0.0, 0.507], ["O", "3a", 0.0, 0.0, 0.9232]], "starting_structure": "a calculated one from the Materials Project"}, "the_guest's_place_in_r²SCAN_as_fractions_of_the_cell": [0.899, 0.949, 0.441], "nearby_atoms_in_r²SCAN_in_Å_from_the_guest_with_x_along_a_and_y_in_the_plane_of_a_and_b": [["Be", 0.0, 0.0, 0.0], ["O", 0.24, 0.14, 1.6], ["O", 1.11, 0.64, -1.08], ["O", -1.36, 0.94, -0.44], ["O", 0.13, -1.65, -0.44], ["O", 2.12, 1.23, -0.18], ["Ga", -3.07, 0.11, -0.26], ["Ga", -1.44, -2.72, -0.26], ["Ga", 1.84, -2.64, -0.27], ["Ga", -1.37, 2.91, -0.27], ["In", -1.39, 1.08, 2.77], ["In", 0.24, -1.75, 2.77], ["O", -3.05, 0.14, 1.69], ["O", -1.4, -2.71, 1.69], ["In", 1.91, 1.1, 2.7], ["Zn", -1.71, 1.22, -2.8], ["Zn", 0.2, -2.09, -2.8]]}, "notes": {"on all the methods": ["These values are for this defect alone, spread at random, with no clusters or precipitates. The higher concentrations may be far more than the crystal can dissolve.", "A charged defect comes with free carriers or with other defects that balance its charge, and their own scattering is left out, as is any heat that carriers conduct. For a shallow dopant, the free carriers can scatter more than the dopant does.", "The charge's pull on the ions is included only within the supercell. In 16 tests in r²SCAN, carrying it on to 11 Å by Coulomb's law typically raised the added resistivity by about 10% (from −4 to +21%), so it's probably a little low here, unless other charges screen that pull. The rates at the lowest frequencies typically rose by half, and at most nearly threefold, while some others fell. In 56 more tests it moved the lowest resonance by over 10% in about a tenth, and at most by a factor of two.", "Spin–orbit coupling is left out.", "In r²SCAN, the added resistivity at 1e20 per cm³ changes by 0.14% without the finest mesh of wavevectors, by relaxation times, and by 0.35% if the second neighbours' own force constants come from the strain alone.", "The real material's atoms are disordered, which scatters phonons strongly. This ordered model conducts much better, so a defect lowers its conductivity by a larger share.", "The pure crystal's own force constants and scattering rates were calculated once beforehand, in 1,491 core-hours, which the runs below leave out.", "VASP prints its BRMIX warning once in a charged cell's first, rough run, since that starts from neutral atoms' density. That one is harmless."]}, "run_times": ["r²SCAN relaxation in VASP (63 atoms): 1,172 s on 16 vCPUs (AMD EPYC).", "r²SCAN force constants in VASP, 3 runs (63 atoms): 770 to 3,040 s each on 16 vCPUs (AMD EPYC, Intel Xeon).", "the change in the force constants, and the supercell's stability, 4 runs: 2 to 3 s each on 4 vCPUs (AMD EPYC, Intel Xeon).", "r²SCAN relaxation in VASP, 2 runs (175 atoms): 1,804 to 2,439 s each on 32 vCPUs (AMD EPYC).", "r²SCAN force constants in VASP, 7 runs (175 atoms): 1,630 to 4,600 s each on 32 vCPUs (AMD EPYC, Intel Xeon).", "the T-matrix, and the Boltzmann equation in phono3py, 3 runs: 194 to 256 s each on 16 vCPUs (AMD EPYC, Intel Xeon).", "the scattering's phase shifts, for any resonances, 3 runs: 78 to 84 s each on 16 vCPUs (AMD EPYC, Intel Xeon).", "HSE06 relaxation in VASP (63 atoms): 1,854 s on 16 vCPUs (AMD EPYC).", "HSE06 force constants in VASP, 7 runs (63 atoms): 1,750 to 2,818 s each on 16 vCPUs (AMD EPYC).", "PBEsol relaxation in VASP (63 atoms): 313 s on 16 vCPUs (AMD EPYC).", "PBEsol force constants in VASP (63 atoms): 2,792 s on 16 vCPUs (AMD EPYC)."]}